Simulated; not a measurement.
{"property": "adsorption energy", "adsorbate": "SiMe3(NMe2)", "adsorbate_name": "(dimethylamino)trimethylsilane", "adsorbate_formula": "C5H15NSi", "surface": "bare Cu(111)", "series": ["Adsorption of trimethylsilyl compounds, Me3SiX, on bare Cu(111), changing the group X", "Adsorption of SiMe3(NMe2) on the close-packed faces of bare metals, changing the metal", "Adsorption of SiMe3(NMe2) on bare Cu, changing the face", "Adsorption of SiMe3(NMe2) on the metals, nitrides and oxides that meet in selective deposition, changing the surface"], "definition": "The energy of the slab with one adsorbate, less those of the relaxed clean slab and the free adsorbate, so that a negative one means binding. It has no zero-point, thermal or spin–orbit term.", "method": "Plane-wave PAW DFT, with a dipole correction and Gaussian smearing of 0.2 eV, extrapolated to none. r²SCAN+rVV10 relaxed the slabs at a cutoff of 570 eV with a shifted 2×2 mesh, and their energies are single points with a shifted 4×4 mesh. rev-vdW-DF2 and vdW-DF2 each relaxed the lowest structure and its references again, with no search of its own (so a looser form may be lower in it) and with the slab scaled to its own lattice, at 510 eV (570 for vdW-DF2). The free adsorbate is in a box, at Γ with 0.01 eV of smearing, relaxed from a conformer that the learned potential OrbMol chose. The DFT code's cutoffs are the middle of a smooth edge, and its single points have its search for lower electronic states. The slab's runs have no spin.", "slab": "The slab was cut from the bulk crystal, with 4 atomic layers. The lowest 2 are held at the bulk's places. Its cell has 64 Cu, and one adsorbate on one side, which is 1.14 per nm².", "search": "The learned potential PET-MAD with D3 and another learned potential proposed poses from 240 starts and 48 further moves. DFT took a few steps in 10 trials, and went on to relax 2. The search was for the whole molecule, and didn't look for its reactions, whose products may lie much lower. Starts were put in contact, so a barrier may lie between the gas and a structure here.", "known_errors": "Against 16 measured energies of NH₃ and small organic molecules on Cu, Ag, Au and Pt, r²SCAN+rVV10 failed our check. It missed them by 0.22 eV on average (31% of their mean), always binding too strongly, and changes between like cases by 0.22 eV (42%). The other methods' errors in the energies were 11% in rev-vdW-DF2, 34% in vdW-DF2 and 55% in RPBE (4 cases). None of those adsorbates had Si. Against the RPA on its own structures, on Cu, Ru, Mo and TiN, r²SCAN+rVV10 bound molecules more strongly by 0.42 eV on average (44%, in 38 cases), and atoms and radicals by 0.45 eV (12%, in 17). rev-vdW-DF2 did so by 21% and 13%. In 70 random cases, two searches that were at least as thorough as this one differed by over 0.05 eV in five (by up to 1.2 eV, or about 50%), and in a sixth only one of them found a minimum with the molecule whole. So a lower structure is missed in a few per cent or more. In 25 cases, 1.3 to 2 times the area moved the energy by 0.02 eV on average (1%), and 0.19 at most. On ten metallic faces two more held layers moved CO's and O's energies by 0.06 eV on average (2%), and by 0.13 at most.", "adsorption_energy_eV": {"r²SCAN+rVV10": -0.93, "rev-vdW-DF2": -0.7, "vdW-DF2": -0.58}, "agreement": "The 3 functionals agree on the sign. They span 0.35 eV, or 38% of r²SCAN+rVV10's value.", "log10_of_the_desorption_rate_per_s": {"about": "Only an estimate, which takes the binding energy for the barrier. Its prefactor of 1e16 per second is assumed, and could be off by two or three powers of ten. Each 0.1 eV of error in the energy is about another, and r²SCAN+rVV10 mostly binds too strongly, so the true rate is probably higher, and may lie outside the range. A reaction may come first.", "150 °C": {"r²SCAN+rVV10": 5, "range_over_the_functionals": [5, 9]}, "300 °C": {"r²SCAN+rVV10": 8, "range_over_the_functionals": [8, 11]}}, "in_r²SCAN+rVV10": {"geometry": {"about": "A bond here is a distance within 0.4 Å of the sum of two covalent radii, or 0.3 Å with H.", "binding": "Its N is bonded to 1 Cu of the surface.", "bonds_to_the_surface": {"adsorbate N (which had bonds to 2 C and 1 Si) to surface Cu": {"ang": [2.32], "bond_index_ICOBI": [0.14]}}, "height_of_its_lowest_N_over_the_outermost_Cu_ang": 2.57, "its_most_changed_bonds_free_and_adsorbed_ang": {"Si–N": [[1.735, 1.803]], "C–N": [[1.449, 1.477], [1.449, 1.477]]}, "angles_free_and_adsorbed_deg": {"at its bonded N": [[111.6, 120.0, 120.1], [107.7, 109.8, 110.2]]}, "largest_move_in_the_slab_but_for_H_ang": {"Cu": 0.27}, "shortest_distance_to_its_periodic_images_ang": 4.56}, "parts_of_the_energy_eV": {"straining_the_slab": 0.15, "straining_the_adsorbate": 0.2, "between_its_periodic_images_without_the_slab": -0.01, "joining_the_two_in_those_shapes": -1.27}, "rVV10's_term_within_the_whole_eV": -0.62, "bader_charges_e": {"net_on_the_adsorbate's_atoms": 0.0, "at_its_closest_bonds_before_and_after": {"adsorbate N (which had bonds to 2 C and 1 Si)": [-1.51, -1.42], "surface Cu": [-0.03, 0.14]}}, "dipole_of_the_free_adsorbate_debye": 0.21, "work_function_clean_and_covered_eV": [4.93, 3.56], "d_band_centre_of_the_clean_site_from_the_fermi_level_eV": {"Cu": -2.6}, "structure": {"about": "In Å, from the slab's nearest atom, with z along the outward normal.", "cell_ang": [[10.07, 0.0, 0.0], [-5.035, 8.721, 0.0], [0.0, 0.0, 27.0]], "adsorbate": ["Si -0.05 -1.24 3.29", "C -1.55 -2.25 2.85", "H -2.46 -1.65 2.70", "H -1.40 -2.84 1.94", "H -1.75 -2.96 3.66", "C 1.52 -2.20 3.09", "H 1.39 -3.20 3.50", "H 2.37 -1.73 3.61", "H 1.81 -2.32 2.04", "C -0.22 -0.76 5.10", "H 0.54 -0.06 5.44", "H -0.12 -1.66 5.71", "H -1.20 -0.33 5.33", "C -1.10 1.16 2.64", "N 0.03 0.27 2.31", "C 1.28 1.00 2.61", "H -2.05 0.67 2.42", "H -1.05 2.07 2.03", "H -1.08 1.47 3.69", "H 2.15 0.41 2.32", "H 1.35 1.25 3.68", "H 1.31 1.94 2.05"], "nearest_atoms_of_the_slab": ["Cu 0.00 0.00 0.00", "Cu -1.27 -2.18 -0.28", "Cu -1.27 2.21 -0.29", "Cu 1.26 2.21 -0.30", "Cu 1.27 -2.18 -0.28", "Cu 2.54 0.00 -0.29", "Cu -2.54 0.01 -0.29", "Cu -2.52 -4.35 -0.28", "Cu 0.00 -4.36 -0.28", "Cu 3.78 -2.17 -0.27", "Cu 2.52 -4.35 -0.27", "Cu -3.79 -2.17 -0.27", "Cu 3.78 2.19 -0.28", "Cu 0.00 4.38 -0.27", "Cu -3.78 2.19 -0.28", "Cu 5.04 0.01 -0.26"]}}, "as_the_other_functionals_relaxed_it": {"rev-vdW-DF2": {"lattice_longer_by_percent": 1.3, "binding": "Its N is near enough to the surface's Cu for a long or partial bond.", "distance_from_its_N_to_Cu_ang": 2.45}, "vdW-DF2": {"lattice_longer_by_percent": 5.4, "binding": "No atom of it is within bonding distance of the surface, and it has no ordinary hydrogen bond.", "distance_from_its_H_to_Cu_ang": 2.66}}, "orbital_levels_from_the_vacuum_eV": {"about": "An empty level within 1.2 eV of the vacuum is left out.", "r²SCAN+rVV10": {"free_adsorbate": {"highest_filled": -4.97}}}, "runs_below": "They are those on the slab with its adsorbate, and any that ran out of memory. The references' had like inputs, and are left out with their warnings. The first steps were stopped after six on purpose, which the DFT code can call a failure.", "run_times": ["relaxations with a learned potential, and not DFT (86 atoms): 27 s on one shared H100.", "search for poses with the learned potential PET-MAD-S 1.6.0 and D3 (86 atoms): 1,123 s on 16 vCPUs (AMD EPYC).", "r²SCAN+rVV10 first steps from several poses in the DFT code, 3 runs (86 atoms): 326 to 791 s each on 8 vCPUs (AMD EPYC).", "r²SCAN+rVV10 relaxation, 2 runs (86 atoms): 322 to 586 s each on 8 vCPUs (AMD EPYC).", "r²SCAN+rVV10 single point (86 atoms): 389 s on 16 vCPUs (AMD EPYC).", "rev-vdW-DF2 relaxation (86 atoms): 180 s on 8 vCPUs (AMD EPYC).", "rev-vdW-DF2 single point (86 atoms): 63 s on 16 vCPUs (AMD EPYC).", "vdW-DF2 relaxation (86 atoms): 444 s on 8 vCPUs (AMD EPYC).", "vdW-DF2 single point (86 atoms): 99 s on 16 vCPUs (AMD EPYC)."]}